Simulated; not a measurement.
{"formula": "Ag3In", "space_group": "C2/m", "property": "electric field gradients and quadrupole couplings", "method": {"name": "r²SCAN", "program": "dft", "known_error": "In our tests on 74 crystals, 83 quadrupole couplings of various elements lay typically 10% from the measured ones, and within 25% four times in five, though small ones can be far off."}, "notes": ["The gradients are for atoms at rest. Vzz is the tensor's principal value of largest size. A coupling is the size of eQVzz/h, for the isotope's tabulated quadrupole moment Q (Stone, IAEA, INDC(NDS)-0833, 2021). A site's number counts its element's sites in the structure's order.", "Spin–orbit coupling is left out, which can move the gradients at and beside In. In our tests it moved some heavy elements' by next to nothing, and Bi's in Bi₂Se₃ by over half."], "caution": "Some of these results are doubtful; see the notes after them.", "structure": {"cell": {"a": 9.812, "b": 3.068, "c": 5.018, "beta": 102.37}, "sites": [["Ag", "2a", 0, 0, 0], ["Ag", "4i", 0.2512, 0, 0.7535], ["In", "2d", 0, 0.5, 0.5]], "relaxed_in": "r²SCAN", "starting_structure": "a calculated one from the Alexandria database"}, "values": {"sites": {"Ag1": {"Vzz_1e21_V_per_m2": -2.22, "asymmetry": 0.9}, "Ag2": {"Vzz_1e21_V_per_m2": 1.19, "asymmetry": 0.25}, "In": {"Vzz_1e21_V_per_m2": 2.5, "asymmetry": 0.13, "Vzz_axis": "along b (towards a neighbouring In)", "isotope": "115In", "quadrupole_coupling_size_MHz": 46.6, "highest_NQR_line_MHz": 7.75}}}, "ground_state": {"method": "r²SCAN", "program": "dft", "energy_above_hull_meV_per_atom": 25, "magnetic_order": "none"}, "notes_on_the_results": {"notes": ["By Löwdin's projections, In's p orbital along the axis of Vzz holds 0.77 electrons, and the two across it 0.95 each on average. These counts move charge from anions to cations, so they compare only between sites with like neighbours, and to about 0.03 electron. In our tests an imbalance of under 0.2 electron followed the gradient poorly.", "At Ag1 and Ag2, a coarser mesh of k-points may change the gradient by up to a quarter, or by 0.04 × 10²¹ V/m² where it is small.", "Where the asymmetry is near 1, Vzz's sign and axis say little.", "The remaining notes are on the crystal's structure and ground state.", "The crystal lies 25 meV per atom above another structure of this formula, one built by analogy with a form of Au₃In, in space group Pmmn.", "Another structure of this formula, a measured one (COD 1510013) in space group Pm-3m, lies 12 meV per atom below the crystal."]}, "run_times": {"this_property": ["r²SCAN single point with electric field gradients, 2 runs (4 atoms): 35 s (5,488 k-points) and 1.7 min (15,552 k-points) on 16 vCPUs (Intel Xeon).", "r²SCAN single point (4 atoms, 3,234 k-points): 27 s on 16 vCPUs (Intel Xeon).", "Together these used 44 vCPU-minutes."]}}